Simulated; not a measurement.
{"formula": "CdBeSe2", "space_group": "I-42d", "property": "refractive index and optical absorption", "method": {"name": "r²SCAN by independent particles, moved to HSE06's gap, without excitons, local fields, phonons or spin–orbit coupling", "program": "dft", "known_error": "In our tests on 54 crystals with direct gaps over 1.2 eV, it missed the refractive index measured below the gap by 3% on average, while Abbe numbers were about a quarter too high, and absorption near the edge was often only half the measured."}, "notes": ["The onsets share the error of HSE06's gap. In our tests on 150 semiconductors to which it gave 1 to 4 eV, HSE06 missed the measured gap by 0.3 eV on average, and was up to about 1 eV too narrow in ionic ones.", "The remaining notes are on the crystal's structure and ground state.", "The gap in r²SCAN is typically 20 to 30% too narrow, by our tests."], "caution": "Some of these results are doubtful; see the notes after them.", "structure": {"cell": {"a": 5.731, "c": 10.8}, "sites": [["Cd", "4a", 0, 0, 0], ["Be", "4b", 0, 0, 0.5], ["Se", "8d", 0.3088, 0.25, 0.125]], "relaxed_in": "r²SCAN", "starting_structure": "a calculated one from the Alexandria database"}, "values": {"refractive_index_at_long_wavelengths": 2.45, "electronic_permittivity": 5.99, "refractive_index_at_589_nm": 2.59, "refractive_index_at_589_nm_by_polarisation": {"across c": 2.63, "along c": 2.53}, "birefringence_at_long_wavelengths": 0.083, "birefringence_at_589_nm": 0.099, "abbe_number": 12, "onset_of_direct_absorption_at_1_per_μm_eV": 2.86, "onset_above_band_gap_eV": 0.1, "onset_of_direct_absorption_at_10_per_μm_eV": 3.81, "direct_absorption_at_589_nm_per_μm": 0, "efficiency_of_an_ideal_solar_cell_0.5_μm_thick_by_direct_absorption_percent": 6.3}, "ground_state": {"method": "r²SCAN", "program": "dft", "energy_above_hull_meV_per_atom": 29, "magnetic_order": "none"}, "notes_on_the_results": {"notes": ["Every transition is moved up by 0.44 eV, which makes the least direct gap 2.77 eV, as in HSE06. That is also its band gap.", "The transition across r²SCAN's least direct gap, at Γ, is allowed: its Kane energy 2|p|²/m is 3.36 eV, as a mean over polarisations (0.00 across c and 10 along c). Another strong transition lies only 0.10 eV higher, and isn't counted.", "Some polarisation reaches 1 per μm at 2.80 eV, and at 2.88 eV all of them do, a spread of 0.09 eV. By axis, it is first reached at 2.88 eV across c and 2.80 eV along c.", "Up to 10 eV, the mean ε₂, smoothed, has peaks of 8.6 at 4.6 eV and 11 at 6.8 eV.", "Sunlight (AM1.5G) offers 3.4 mA/cm² above the band gap of 2.77 eV, of which a film 500 nm thick on a mirror, with no reflection at its front, absorbs 2.8. With only the radiative loss of a perfect absorber with that gap, a film's efficiency would be 6.3%.", "Spin–orbit coupling, which is left out, narrows the least direct gap by 0.12 eV, and may move the onsets by as much. The Abbe number would be lower, with the edge so near to blue light."]}, "run_times": {"this_property": ["HSE06 single point (8 atoms, 75 k-points): 17 s on 16 vCPUs (AMD EPYC).", "r²SCAN single point with independent-particle optics, 2 runs (8 atoms, 5×5×5 k-mesh): 11 s (1 k-point for the optics, 14 empty bands) and 79 s (34 empty bands) on 4 vCPUs (AMD EPYC).", "Together these used 11 vCPU-minutes."]}}